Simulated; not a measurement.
{"conductor": "Cu (fcc)", "space_group": "Fm-3m (225)", "shape": "a free-standing (110) film", "atoms_in_the_bare_cut's_repeat": "Cu4", "nominal_thickness_nm_at_r²SCAN's_lattice": 0.51, "series": ["The (110) films of Cu (fcc)"], "about": "The ballistic conductance counts the channels that are open along the current, with the atoms at rest. It's the most that this perfect periodic structure could pass, with ideal contacts, and isn't a resistivity: a real line conducts far less once it's longer than a mean free path, and roughness can scatter its surface's states most.", "method": "Plane-wave PAW DFT in VASP, in r²SCAN, PBEsol and RPBE, at 450 eV, with the datasets Cu, about 15 Å of vacuum and no dipole correction. The structure is r²SCAN's, and in PBEsol and RPBE it's scaled evenly to that method's own bulk volume, without being relaxed again. The self-consistent run, which gives the work function, has a Gaussian smearing of 0.06 eV, and k-points that span 96 Å or more. In its fixed potential we took the bands and their slopes at 606 k-points in r²SCAN, on a mesh that is 2 times as fine near the Fermi level. Our own script then continued each level linearly across its cell of that mesh, found the chemical potential at 300 K, and averaged the number of open channels over the electrons' energies. The bulk's values are calculated likewise, along the same direction. The nominal thickness is that of a layer that holds the conductor's atoms at the bulk's mean volume for an atom. The excess energy is at 0 K, over as much of the bulk crystal as its atoms make. 1 fΩ m² is 10⁻¹⁵ Ω m², and one quantum is 77.5 µS.", "structure_found_by": "It's a flat cut through the crystal. It keeps r²SCAN's bulk lattice along its plane, in the shortest repeat. PBEsol relaxed all its atoms, both as cut and from a shaken start with no symmetry. The shaken one ended no lower, to within 4 meV, so r²SCAN then relaxed the other. Longer repeats and other packings weren't searched, so it needn't be the lowest form, and a real film might reconstruct or break up. r²SCAN's relaxation has 0.1 eV of smearing, and k-points that span 40 Å or more. With those it also tried a start with parallel moments and one with mixed signs. No moment of 0.1 μB stayed that lowers the cell by 3 meV, so the final runs start with no spin.", "tests": "Our sums gave free electrons' exact conductance within 1% in one, two and three dimensions, but they can miscount at a node or a small gap, usually upwards, unless the mesh there is very fine. Several metals' bulk conductances are within about 1% of those that a second code, our DFT code, gave by another method, and CoSi's and CuAl2's within 3%. A finer mesh moved most tested bulks' by at most about 1%. In seven films, of Cu, Ru, Mo, NiAl, MoP, CoSi and NbAs, a cutoff of 600 eV, 5 Å more vacuum, denser k-points or a finer mesh for the bands moved r²SCAN's conductance by at most 1.1%, its excess energy by 0.4% and its work function by 0.03 eV (0.7%). ", "lab_check": "The conductance hasn't been checked against measurements. The work functions missed our check, on 24 clean faces of ten elements, in films of 1.5 nm or more, against Derry, Kern and Worth's recommended values (as arXiv:1902.07811 quotes them). On average r²SCAN's were 0.28 eV (5.9%) off, PBEsol's 0.20 eV (4.2%) and RPBE's 0.41 eV (8.7%), mostly too low, where our mark was 5%. Their changes between faces were 38 to 43% off, against a mark of 35%, though about 89% had the right sign.", "results": {"r²SCAN": {"ballistic_conductance_along": {"[1-10]": {"in_quanta_of_2e2_over_h_per_nm_of_width": 8.93, "per_area_of_the_cross_section_per_fOhm_m2": 1.37, "the_bulk's_per_fOhm_m2": 1.17, "over_the_bulk's": 1.16, "quanta_with_the_chemical_potential_shifted_by_eV": {"-0.2": 8.41, "-0.1": 8.7, "+0.1": 9.15, "+0.2": 9.39}, "conductivity_over_the_bulk's_if_all_states_had_one_lifetime": 1.14}, "[001]": {"in_quanta_of_2e2_over_h_per_nm_of_width": 7.52, "per_area_of_the_cross_section_per_fOhm_m2": 1.15, "the_bulk's_per_fOhm_m2": 1.11, "over_the_bulk's": 1.04, "quanta_with_the_chemical_potential_shifted_by_eV": {"-0.2": 7.04, "-0.1": 7.3, "+0.1": 7.72, "+0.2": 7.88}, "conductivity_over_the_bulk's_if_all_states_had_one_lifetime": 0.909}}, "density_of_states_at_the_chemical_potential_per_eV_and_atom_of_the_conductor": 0.34, "the_bulk's_density_of_states": 0.282, "work_function_eV": 4.43, "excess_energy_eV_per_atom": 0.512, "excess_energy_per_nominal_surface_J_m2": 1.82}, "PBEsol": {"lengths_scaled_by": 0.9966, "ballistic_conductance_along": {"[1-10]": {"in_quanta_of_2e2_over_h_per_nm_of_width": 8.99, "per_area_of_the_cross_section_per_fOhm_m2": 1.38, "the_bulk's_per_fOhm_m2": 1.18, "over_the_bulk's": 1.17, "quanta_with_the_chemical_potential_shifted_by_eV": {"-0.2": 8.44, "-0.1": 8.75, "+0.1": 9.23, "+0.2": 9.48}, "conductivity_over_the_bulk's_if_all_states_had_one_lifetime": 1.14}, "[001]": {"in_quanta_of_2e2_over_h_per_nm_of_width": 7.53, "per_area_of_the_cross_section_per_fOhm_m2": 1.16, "the_bulk's_per_fOhm_m2": 1.12, "over_the_bulk's": 1.04, "quanta_with_the_chemical_potential_shifted_by_eV": {"-0.2": 7.02, "-0.1": 7.3, "+0.1": 7.75, "+0.2": 7.91}, "conductivity_over_the_bulk's_if_all_states_had_one_lifetime": 0.906}}, "density_of_states_at_the_chemical_potential_per_eV_and_atom_of_the_conductor": 0.354, "the_bulk's_density_of_states": 0.295, "work_function_eV": 4.54, "excess_energy_eV_per_atom": 0.533, "excess_energy_per_nominal_surface_J_m2": 1.9}, "RPBE": {"lengths_scaled_by": 1.0272, "ballistic_conductance_along": {"[1-10]": {"in_quanta_of_2e2_over_h_per_nm_of_width": 8.59, "per_area_of_the_cross_section_per_fOhm_m2": 1.28, "the_bulk's_per_fOhm_m2": 1.12, "over_the_bulk's": 1.15, "quanta_with_the_chemical_potential_shifted_by_eV": {"-0.2": 8.06, "-0.1": 8.35, "+0.1": 8.81, "+0.2": 9.02}, "conductivity_over_the_bulk's_if_all_states_had_one_lifetime": 1.13}, "[001]": {"in_quanta_of_2e2_over_h_per_nm_of_width": 7.28, "per_area_of_the_cross_section_per_fOhm_m2": 1.09, "the_bulk's_per_fOhm_m2": 1.05, "over_the_bulk's": 1.03, "quanta_with_the_chemical_potential_shifted_by_eV": {"-0.2": 6.75, "-0.1": 7.03, "+0.1": 7.51, "+0.2": 7.72}, "conductivity_over_the_bulk's_if_all_states_had_one_lifetime": 0.91}}, "density_of_states_at_the_chemical_potential_per_eV_and_atom_of_the_conductor": 0.366, "the_bulk's_density_of_states": 0.309, "work_function_eV": 4.23, "excess_energy_eV_per_atom": 0.39, "excess_energy_per_nominal_surface_J_m2": 1.31}}, "agreement_on_the_conductance_per_area": {"[1-10]": {"range_across_methods_as_percent_of_their_mean": 8, "it_is": "above the bulk's in every method"}, "[001]": {"range_across_methods_as_percent_of_their_mean": 6, "it_is": "within 3% of the bulk's in at least one method"}}, "inside_the_film": {"about": "In r²SCAN. The shares of the conductance along [1-10] weigh each state by its projections on the atoms' spheres, which favour d orbitals.", "layers": 4, "spacings_of_the_top_layers_in_the_bulk_and_here_A": [[1.264, 1.112], [1.264, 1.376], [1.264, 1.112]], "percent_of_the_conductance_by_layer_from_the_top": [["Cu", 24.9], ["Cu", 25.1], ["Cu", 25.1], ["Cu", 24.9]]}, "structure_in_r²SCAN": {"repeat_A": [[2.5284, 0.0, 0.0], [0.0, 3.5756, 0.0]], "currents'_directions": {"[1-10]": [1.0, 0.0, 0.0], "[001]": [0.0, 1.0, 0.0]}, "atoms_A": [["Cu", 1.264, 1.788, 7.6], ["Cu", 0.0, 0.0, 8.712], ["Cu", 1.264, 1.788, 10.088], ["Cu", 0.0, 0.0, 11.2]]}, "run_times": ["r²SCAN relaxation of a bulk crystal, in VASP (1 atoms): 18 s on 16 vCPUs (AMD EPYC).", "r²SCAN bands of a bulk crystal, in VASP (1 atoms): 175 s on 16 vCPUs (AMD EPYC).", "PBEsol relaxation of a bulk crystal, in VASP, 2 runs (1 atoms): 5 to 10 s each on 16 vCPUs (AMD EPYC).", "PBEsol bands of a bulk crystal, in VASP (1 atoms): 83 s on 16 vCPUs (AMD EPYC).", "RPBE relaxation of a bulk crystal, in VASP, 2 runs (1 atoms): 6 to 14 s each on 16 vCPUs (AMD EPYC).", "RPBE bands of a bulk crystal, in VASP (1 atoms): 78 s on 16 vCPUs (AMD EPYC).", "PBEsol relaxation of a film, in VASP, 2 runs (4 atoms): 31 to 75 s each on 16 vCPUs (AMD EPYC, Intel Xeon).", "r²SCAN relaxation of a film, in VASP (4 atoms): 58 s on 16 vCPUs (Intel Xeon).", "r²SCAN single point of a film, in VASP, 2 runs (4 atoms): 143 to 180 s each on 16 vCPUs (AMD EPYC, Intel Xeon).", "r²SCAN bands of a film, in VASP (4 atoms): 847 s on 16 vCPUs (AMD EPYC).", "r²SCAN single point of a bulk crystal, in VASP (1 atoms): 209 s on 16 vCPUs (AMD EPYC).", "PBEsol bands of a film, in VASP (4 atoms): 471 s on 16 vCPUs (AMD EPYC).", "PBEsol single point of a bulk crystal, in VASP (1 atoms): 167 s on 16 vCPUs (AMD EPYC).", "RPBE bands of a film, in VASP (4 atoms): 363 s on 16 vCPUs (AMD EPYC).", "RPBE single point of a bulk crystal, in VASP (1 atoms): 144 s on 16 vCPUs (AMD EPYC)."]}